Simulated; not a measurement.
{"formula": "Ti2VAl2", "space_group": "Amm2", "property": "plasma frequency and Fermi velocity", "method": {"name": "r²SCAN", "program": "The DFT code and BoltzTraP2 26.3.1", "known_error": "In our tests on 28 metals, its plasma frequencies missed the measured ones by 13% in the median and were mostly too high, most of all in the magnets Fe and FeSn, at 1.7 and 2.6 times the measured."}, "notes": ["BoltzTraP2 interpolated the bands from 564 irreducible k-points. The sums over the Fermi surface are at 300 K, without spin–orbit coupling. The plasma frequency is Drude's, unscreened. All electrons are taken to have one mean free path λ, which isn't calculated. Correlations that make electrons heavier are left out.", "These are the figures of the magnetic order that is given, and can change much with that order.", "The remaining notes are on the crystal's structure and ground state.", "r²SCAN can give a metal moments that are too large, or that the real one lacks, and can choose the wrong order."], "values": {"plasma_frequency_eV": 2.91, "rms_fermi_velocity_1e5_m_per_s": 3.11, "resistivity_times_mean_free_path_1e-16_ohm_m2": 18.9, "lowest_plasma_frequency_eV": 1.99, "highest_plasma_frequency_eV": 3.52, "resistivity_times_mean_free_path_along_best_axis_1e-16_ohm_m2": 12.9, "resistivity_times_mean_free_path_along_worst_axis_1e-16_ohm_m2": 40.4}, "structure": {"cell": {"a": 2.68, "b": 4.346, "c": 13.415}, "sites": [["Ti", "2a", 0, 0, 0], ["Ti", "2a", 0, 0, 0.2004], ["V", "2a", 0, 0, 0.3956], ["Al", "2b", 0.5, 0, 0.5903], ["Al", "2b", 0.5, 0, 0.8095]], "relaxed_in": "r²SCAN", "starting_structure": "a calculated one from the Alexandria database"}, "ground_state": {"method": "r²SCAN", "program": "dft", "energy_above_hull_meV_per_atom": 84, "magnetic_order": "antiferromagnetic"}, "notes_on_the_results": {"notes": ["The plasma frequency is 3.52 eV along a, 3.01 along b and 1.99 along c, with a root mean square of 2.91. On their own k-mesh, these sums have 0.52 states per eV and atom at the Fermi level.", "The resistivity times λ is 12.9 × 10⁻¹⁶ Ω m² along a, 17.7 along b and 40.4 along c, with a harmonic mean of 18.9."]}, "run_times": {"this_property": ["r²SCAN single point with band energies, 5 runs (10 atoms, 576 k-points, spin-polarised): from 18 s (bands at 99 k-points) to 47 s (bands at 320 k-points) on 16 vCPUs, summing to 2.7 min.", "BoltzTraP2, band interpolation and Boltzmann transport, 3 runs (10 atoms, 14 bands): from 6 s (99 irreducible k-points) to 10 s (564 irreducible k-points) on 4 vCPUs (AMD EPYC), summing to 23 s.", "Together these used 45 vCPU-minutes."]}}